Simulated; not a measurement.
{"formula": "CaV2O(PO4)2", "space_group": "Pnma", "property": "phonon spectrum", "method": {"name": "harmonic phonons by finite displacements in r²SCAN+U", "program": "The DFT code for the forces and phonopy 4.13 for the interpolation, with our own scripts for the force constants and sums", "known_error": "In our tests of r²SCAN on magnetic insulators, mostly with a U, the highest optical frequency at Γ, without any longitudinal shift, was typically 1% from the measured one and at worst 35% (17 crystals), and the entropy, which lacks the spins' part, up to 22% too low (4)."}, "notes": ["The force constants are from frozen waves at 8 distinct wavevectors, on a superlattice that is at least 12 Å across.", "The LO–TO splitting is from Born charges and ε∞ found by perturbation theory with PBEsol+U, on the crystal as relaxed in PBEsol+U, with a U of 2.4 eV on V, so the longitudinal modes and the highest frequency are less sure than the rest.", "The optical frequencies at Γ are without the shift of the longitudinal modes.", "The sums over the modes are given whether or not the crystal survives to each temperature, and leave out anharmonicity, thermal expansion and the spins' part.", "An instability between the calculated wavevectors could be missed, as could a weak one to a uniform strain.", "The Debye temperature is that of a Debye spectrum with the same mean frequency, and can lie far from the usual one, which rests on the sound waves.", "The dispersion's lines are in the reciprocal axes of the conventional cell, and run from Γ up to the wave that doubles the primitive cell. A point with * is interpolated, which is least sure for the lowest branches, and can make a real mode imaginary. At ζ = 0 the longitudinal modes have their shift for that direction. Only the lowest and the highest modes are listed, and … stands for the rest.", "Wavevectors q are in the reciprocal axes of the conventional cell.", "The remaining notes are on the crystal's structure and ground state.", "In our tests on oxides, the gap in r²SCAN with a U missed measured ones by 0.5 eV on average, and was about as often too wide as too narrow.", "r²SCAN+U can choose the wrong magnetic order, or give one to a crystal that really has none."], "caution": "The crystal's structure or ground state is in some doubt; see the notes after the results.", "values": {"has_imaginary_modes": false, "highest_frequency_cm-1": 1254, "optical_frequencies_at_gamma_cm-1": [50, 67, 86, 86, 88, 97, 98, 98, 107, 112, 114, 114, 118, 118, 126, 127, 138, 140, 149, 149, 155, 160, 162, 165, 170, 170, 172, 172, 176, 181, 183, 183, 188, 193, 197, 202, 202, 205, 220, 222, 229, 230, 231, 231, 238, 242, 244, 248, 251, 256, 257, 266, 267, 270, 271, 273, 275, 275, 277, 292, 292, 292, 294, 303, 307, 326, 334, 337, 342, 343, 344, 345, 346, 346, 370, 373, 374, 377, 379, 381, 387, 392, 392, 395, 396, 396, 400, 404, 404, 408, 418, 423, 423, 425, 428, 444, 448, 455, 455, 461, 466, 505, 514, 515, 519, 544, 556, 559, 563, 578, 586, 586, 589, 591, 593, 595, 596, 598, 601, 602, 602, 609, 614, 615, 640, 645, 645, 646, 649, 658, 666, 668, 668, 957, 958, 958, 959, 997, 998, 1000, 1000, 1010, 1011, 1018, 1020, 1022, 1024, 1028, 1034, 1039, 1042, 1050, 1052, 1054, 1055, 1058, 1058, 1058, 1064, 1096, 1123, 1147, 1156, 1192, 1227], "highest_longitudinal_frequency_at_gamma_cm-1": 1254, "frequencies_at_zone_boundary_cm-1": {"q = (1/2, 0, 0)": [34, 34, 50, 50, 63, 63, 99, 99, 102, 102, 102, 102, 110, 110, 113, 113, 119, 119, 141, 141, 146, 146, 152, 152, 154, 154, 161, 161, 167, 167, 169, 169, 178, 178, 184, 184, 205, 205, 205, 205, 213, 213, 222, 222, 226, 226, 234, 234, 246, 246, 251, 251, 260, 260, 265, 265, 270, 270, 277, 277, 289, 289, 294, 294, 299, 299, 304, 304, 328, 328, 339, 339, 343, 343, 345, 345, 354, 354, 373, 373, 377, 377, 385, 385, 391, 391, 396, 396, 397, 397, 404, 404, 423, 423, 426, 426, 442, 442, 454, 454, 455, 455, 467, 467, 510, 510, 518, 518, 551, 551, 559, 559, 586, 586, 586, 586, 592, 592, 595, 595, 601, 601, 605, 605, 612, 612, 636, 636, 645, 645, 651, 651, 667, 667, 669, 669, 958, 958, 960, 960, 998, 998, 1000, 1000, 1010, 1010, 1019, 1019, 1023, 1023, 1031, 1031, 1041, 1041, 1053, 1053, 1055, 1055, 1057, 1057, 1078, 1078, 1120, 1120, 1151, 1151, 1229, 1229], "q = (1/2, 0, 1/2)": [56, 56, 73, 73, 78, 78, 88, 88, 99, 99, 108, 108, 112, 112, 139, 139, 139, 139, 140, 140, 143, 143, 152, 152, 160, 160, 164, 164, 165, 165, 169, 169, 174, 174, 190, 190, 190, 190, 205, 205, 214, 214, 222, 222, 228, 228, 236, 236, 240, 240, 250, 250, 256, 256, 259, 259, 268, 268, 278, 278, 282, 282, 296, 296, 310, 310, 310, 310, 331, 331, 342, 342, 344, 344, 346, 346, 364, 364, 375, 375, 376, 376, 379, 379, 388, 388, 393, 393, 395, 395, 405, 405, 405, 405, 410, 410, 442, 442, 452, 452, 454, 454, 457, 457, 511, 511, 515, 515, 559, 559, 571, 571, 576, 576, 584, 584, 590, 590, 593, 593, 600, 600, 611, 611, 613, 613, 615, 615, 649, 649, 654, 654, 663, 663, 683, 683, 956, 956, 959, 959, 1000, 1000, 1006, 1006, 1014, 1014, 1024, 1024, 1031, 1031, 1037, 1037, 1043, 1043, 1050, 1050, 1053, 1053, 1055, 1055, 1076, 1076, 1103, 1103, 1150, 1150, 1228, 1228], "q = (0, 0, 1/2)": [60, 60, 65, 65, 74, 74, 94, 94, 100, 100, 106, 106, 111, 111, 128, 128, 137, 137, 144, 144, 148, 148, 154, 154, 158, 158, 158, 158, 176, 176, 177, 177, 184, 184, 186, 186, 189, 189, 193, 193, 209, 209, 229, 229, 234, 234, 236, 236, 239, 239, 246, 246, 254, 254, 267, 267, 267, 267, 281, 281, 281, 281, 294, 294, 301, 301, 313, 313, 331, 331, 336, 336, 342, 342, 344, 344, 372, 372, 377, 377, 380, 380, 388, 388, 390, 390, 390, 390, 392, 392, 398, 398, 404, 404, 410, 410, 442, 442, 450, 450, 454, 454, 459, 459, 508, 508, 518, 518, 560, 560, 567, 567, 572, 572, 589, 589, 590, 590, 593, 593, 600, 600, 608, 608, 611, 611, 620, 620, 649, 649, 654, 654, 664, 664, 683, 683, 956, 956, 959, 959, 1000, 1000, 1006, 1006, 1015, 1015, 1024, 1024, 1031, 1031, 1037, 1037, 1043, 1043, 1050, 1050, 1053, 1053, 1055, 1055, 1075, 1075, 1103, 1103, 1150, 1150, 1228, 1228], "q = (0, 1/2, 0)": [70, 70, 71, 71, 98, 98, 100, 100, 109, 109, 112, 112, 122, 122, 131, 131, 137, 137, 138, 138, 141, 141, 146, 146, 172, 172, 173, 173, 181, 181, 184, 184, 194, 194, 195, 195, 212, 212, 216, 216, 220, 220, 232, 232, 240, 240, 254, 254, 255, 255, 258, 258, 275, 275, 277, 277, 278, 278, 291, 291, 296, 296, 300, 300, 300, 300, 313, 313, 323, 323, 325, 325, 337, 337, 338, 338, 345, 345, 349, 349, 365, 365, 378, 378, 381, 381, 384, 384, 390, 390, 393, 393, 422, 422, 423, 423, 447, 447, 450, 450, 457, 457, 462, 462, 505, 505, 509, 509, 547, 547, 557, 557, 586, 586, 588, 588, 594, 594, 596, 596, 606, 606, 608, 608, 616, 616, 632, 632, 644, 644, 648, 648, 668, 668, 671, 671, 957, 957, 957, 957, 1001, 1001, 1007, 1007, 1019, 1019, 1020, 1020, 1020, 1020, 1031, 1031, 1040, 1040, 1042, 1042, 1062, 1062, 1065, 1065, 1100, 1100, 1105, 1105, 1173, 1173, 1188, 1188], "q = (0, 1/2, 1/2)": [72, 72, 88, 88, 107, 107, 111, 111, 120, 120, 123, 123, 134, 134, 140, 140, 141, 141, 147, 147, 149, 149, 150, 150, 161, 161, 169, 169, 177, 177, 179, 179, 186, 186, 193, 193, 212, 212, 217, 217, 218, 218, 227, 227, 240, 240, 241, 241, 263, 263, 264, 264, 265, 265, 272, 272, 281, 281, 284, 284, 302, 302, 307, 307, 307, 307, 313, 313, 324, 324, 327, 327, 338, 338, 341, 341, 351, 351, 353, 353, 361, 361, 367, 367, 385, 385, 389, 389, 390, 390, 393, 393, 408, 408, 415, 415, 447, 447, 450, 450, 456, 456, 466, 466, 504, 504, 509, 509, 560, 560, 563, 563, 567, 567, 579, 579, 594, 594, 597, 597, 608, 608, 610, 610, 615, 615, 624, 624, 654, 654, 656, 656, 666, 666, 669, 669, 957, 957, 957, 957, 1001, 1001, 1002, 1002, 1013, 1013, 1022, 1022, 1033, 1033, 1035, 1035, 1040, 1040, 1044, 1044, 1066, 1066, 1074, 1074, 1092, 1092, 1094, 1094, 1181, 1181, 1183, 1183], "q = (1/2, 1/2, 0)": [74, 74, 74, 74, 85, 85, 85, 85, 115, 115, 115, 115, 122, 122, 122, 122, 141, 141, 141, 141, 151, 151, 151, 151, 171, 171, 171, 171, 188, 188, 188, 188, 196, 196, 196, 196, 211, 211, 211, 211, 223, 223, 223, 223, 242, 242, 242, 242, 260, 260, 260, 260, 267, 267, 267, 267, 288, 288, 288, 288, 298, 298, 298, 298, 309, 309, 309, 309, 326, 326, 326, 326, 337, 337, 337, 337, 347, 347, 347, 347, 371, 371, 371, 371, 383, 383, 383, 383, 392, 392, 392, 392, 422, 422, 422, 422, 447, 447, 447, 447, 460, 460, 460, 460, 506, 506, 506, 506, 552, 552, 552, 552, 587, 587, 587, 587, 595, 595, 595, 595, 607, 607, 607, 607, 624, 624, 624, 624, 646, 646, 646, 646, 670, 670, 670, 670, 957, 957, 957, 957, 1004, 1004, 1004, 1004, 1019, 1019, 1019, 1019, 1024, 1024, 1024, 1024, 1041, 1041, 1041, 1041, 1063, 1063, 1063, 1063, 1103, 1103, 1103, 1103, 1182, 1182, 1182, 1182], "q = (1/2, 1/2, 1/2)": [80, 80, 80, 80, 102, 102, 102, 102, 123, 123, 123, 123, 134, 134, 134, 134, 140, 140, 140, 140, 155, 155, 155, 155, 167, 167, 167, 167, 184, 184, 184, 184, 192, 192, 192, 192, 216, 216, 216, 216, 219, 219, 219, 219, 241, 241, 241, 241, 256, 256, 256, 256, 264, 264, 264, 264, 286, 286, 286, 286, 307, 307, 307, 307, 313, 313, 313, 313, 329, 329, 329, 329, 335, 335, 335, 335, 353, 353, 353, 353, 364, 364, 364, 364, 386, 386, 386, 386, 392, 392, 392, 392, 411, 411, 411, 411, 448, 448, 448, 448, 461, 461, 461, 461, 507, 507, 507, 507, 562, 562, 562, 562, 573, 573, 573, 573, 596, 596, 596, 596, 606, 606, 606, 606, 622, 622, 622, 622, 655, 655, 655, 655, 668, 668, 668, 668, 957, 957, 957, 957, 1002, 1002, 1002, 1002, 1017, 1017, 1017, 1017, 1035, 1035, 1035, 1035, 1042, 1042, 1042, 1042, 1068, 1068, 1068, 1068, 1095, 1095, 1095, 1095, 1182, 1182, 1182, 1182]}, "dispersion_cm-1": {"(ζ, 0, 0)": {"ζ = 0": [0, 0, 0, 51, 67, 86, 86, 88, 97, 98, 98, 107, 112, 114, 114, 118, 119, "…", 1123, 1147, 1156, 1227, 1228], "ζ = 1/4*": [19, 25, 45, 47, 63, 72, 83, 94, 99, 100, 102, 106, 110, 117, 118, "…", 1123, 1149, 1155, 1228, 1229], "ζ = 1/2": [34, 34, 50, 50, 63, 63, 99, 99, 102, 102, 102, 102, 110, 110, 113, 113, 119, 119, 141, 141, 146, 146, 152, 152, 154, 154, 161, 161, 167, 167, 169, 169, "…", 1057, 1057, 1078, 1078, 1120, 1120, 1151, 1151, 1229, 1229]}, "(0, ζ, 0)": {"ζ = 0": [0, 0, 0, 50, 67, 86, 86, 88, 97, 98, 98, 107, 114, 114, 116, 118, 118, "…", 1123, 1147, 1156, 1192, 1227], "ζ = 1/4*": [39, 51, 59, 79, 80, 81, 99, 99, 104, 107, 112, 114, 118, 120, 124, "…", 1119, 1157, 1165, 1186, 1214], "ζ = 1/2": [70, 70, 71, 71, 98, 98, 100, 100, 109, 109, 112, 112, 122, 122, 131, 131, 137, 137, 138, 138, 141, 141, 146, 146, 172, 172, 173, 173, 181, 181, "…", 1065, 1065, 1100, 1100, 1105, 1105, 1173, 1173, 1188, 1188]}, "(0, 0, ζ)": {"ζ = 0": [0, 0, 0, 50, 68, 86, 86, 88, 97, 98, 98, 107, 112, 114, 114, 118, 124, "…", 1123, 1147, 1156, 1192, 1254], "ζ = 1/4*": [34, 37, 62, 66, 68, 84, 86, 90, 93, 98, 102, 105, 113, 113, 121, "…", 1114, 1148, 1152, 1207, 1245], "ζ = 1/2": [60, 60, 65, 65, 74, 74, 94, 94, 100, 100, 106, 106, 111, 111, 128, 128, 137, 137, 144, 144, 148, 148, 154, 154, 158, 158, 158, 158, 176, 176, 177, 177, "…", 1055, 1055, 1075, 1075, 1103, 1103, 1150, 1150, 1228, 1228]}}, "density_of_states": {"bin_width_cm-1": 100, "percent_of_modes": [5, 17, 16, 16, 8, 10, 9, 0, 0, 3, 13, 3, 1]}, "mean_frequency_cm-1": 475, "mean_frequency_by_element_cm-1": {"Ca": 192, "V": 299, "P": 650, "O": 507}, "debye_temperature_of_the_mean_frequency_K": 912, "widest_gap_cm-1": 266, "branch_groups": [{"branches": 108, "range_cm-1": [0, 521], "kinetic_energy_percent": {"O": 60, "V": 21, "Ca": 11}}, {"branches": 28, "range_cm-1": [544, 690], "kinetic_energy_percent": {"O": 75, "P": 19}}, {"branches": 4, "range_cm-1": [956, 960], "kinetic_energy_percent": {"O": 98}}, {"branches": 24, "range_cm-1": [997, 1123], "kinetic_energy_percent": {"O": 66, "P": 34}}, {"branches": 4, "range_cm-1": [1147, 1254], "kinetic_energy_percent": {"O": 66, "P": 34}}], "zero_point_energy_meV_per_atom": 88.4, "vibrational_free_energy_meV_per_atom": {"50 K": 88, "100 K": 87, "200 K": 80, "298 K": 66, "600 K": -7, "1000 K": -156}, "vibrational_entropy_J_per_K_mol_atoms": {"50 K": 0.9, "100 K": 3.7, "200 K": 10.2, "298 K": 16.1, "600 K": 29.7, "1000 K": 41.3}, "isochoric_heat_capacity_J_per_K_mol_atoms": {"50 K": 2.1, "100 K": 6.4, "200 K": 12.8, "298 K": 16.6, "600 K": 21.8, "1000 K": 23.6}, "isochoric_specific_heat_at_298_K_J_per_g_K": 0.668, "mean_on_site_force_constant_N_per_m": {"Ca": 108, "V": 326, "P": 1023, "O": 338}, "rms_displacement_along_one_axis_at_298_K_Å": {"Ca": 0.097, "V": 0.067, "P": 0.071, "O": 0.097}, "rms_displacement_along_one_axis_at_0_K_Å": {"Ca": 0.052, "V": 0.038, "P": 0.04, "O": 0.059}, "rms_displacement_by_axis_at_298_K_Å": {"Ca": {"a": 0.085, "b": 0.079, "c": 0.122}, "V": {"a": 0.064, "b": 0.062, "c": 0.073}, "P": {"a": 0.067, "b": 0.062, "c": 0.082}, "O": {"a": 0.093, "b": 0.089, "c": 0.108}}}, "structure": {"cell": {"a": 14.141, "b": 6.485, "c": 7.335}, "sites": [["Ca", "4c", 0.2192, 0.25, 0.1137], ["V", "4a", 0, 0, 0], ["V", "4c", 0.1189, 0.25, 0.6494], ["P", "4c", 0.3095, 0.25, 0.6143], ["P", "4c", 0.4314, 0.25, 0.1391], ["O", "4c", 0.0074, 0.25, 0.505], ["O", "4c", 0.0567, 0.25, 0.8775], ["O", "4c", 0.2357, 0.25, 0.4596], ["O", "4c", 0.2486, 0.25, 0.7883], ["O", "4c", 0.4816, 0.25, 0.3271], ["O", "8d", 0.1281, 0.5549, 0.1092], ["O", "8d", 0.1347, 0.5636, 0.6294]], "relaxed_in": "r²SCAN+U (U = 1 eV on V)", "starting_structure": "a measured one from the Crystallography Open Database"}, "ground_state": {"method": "r²SCAN+U", "program": "dft", "energy_above_hull_meV_per_atom": 0, "magnetic_order": "ferromagnetic", "kind_of_order_is_decided_in_this_method": false}, "notes_on_the_results": {"notes": ["The zone's boundary is listed only where a wave doubles the cell. The softest mode there has 46% of its kinetic energy on O, 30% on V and 17% on P, and moves the atoms mostly along c. O moves furthest.", "The forces are those of its calculated ferromagnetic order at 0 K.", "The remaining notes are on the crystal's structure and ground state.", "The magnetic order is undecided, since the lowest states are too close to rank with confidence."]}, "run_times": {"this_property": ["r²SCAN+U single point, 218 runs (spin-polarised): from 1.8 min (56 atoms, 96 k-points) to 16 min (112 atoms, 48 k-points) on 16 vCPUs, summing to 33 h.", "PBEsol+U single point, 3 runs (56 atoms, spin-polarised): from 27 s (18 k-points) to 4.2 min (64 k-points) on 4 vCPUs, summing to 5.7 min.", "PBEsol+U search for the lowest filling of the orbitals (56 atoms, 4 k-points, spin-polarised, light settings): 13 min on 4 vCPUs (Intel Xeon 6975P-C).", "PBEsol+U relaxation (56 atoms, 24 k-points, spin-polarised, 6 steps): 2.0 min on 4 vCPUs (Intel Xeon Platinum 8488C).", "PBEsol+U single point with band energies (56 atoms, 64 k-points, bands at 73 k-points, spin-polarised): 6 s on one H100 GPU.", "PBEsol+U single point with band energies (56 atoms, 64 k-points, bands at 4 k-points, spin-polarised): 72 s on 4 vCPUs (Intel Xeon 6975P-C).", "PBEsol+U DFPT permittivity and Born charges with their ground state (56 atoms, 48 k-points, 192-point k-mesh for the field's response in a reduced basis, spin-polarised): 11 min on one H100 GPU.", "phonopy, phonon spectrum and thermal properties from given force constants (56 atoms): 17 s on 4 vCPUs (AMD EPYC).", "phonopy, phonon density of states from given force constants (56 atoms): 6 s on 4 vCPUs (AMD EPYC).", "phonopy, phonon dispersion from given force constants (56 atoms): 3 s on 4 vCPUs (AMD EPYC).", "Together these used 535 vCPU-hours and 11 min of an H100."]}}